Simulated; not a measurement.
{"material": "Pt₃Sn(111) on Ta₂O₅(110) (B-type pentoxide structure)", "family": "metal films on oxides and halides", "design": {"metal": "Pt3Sn(111)", "substrate": "Ta2O5(110)"}, "interface": "Pt₃Sn(111) on Ta₂O₅(110) (B-type pentoxide structure)", "metal_structure": "L1₂", "model": "A clean film on a clean face, at 0 K. It is strained to a common cell with at least six of its atoms to a layer, and never to a smaller one or a multiple of that, even where the two lattices match, so it usually meets the face at many different sites. The work of adhesion is the work to part them, or twice the metal's surface energy if that is less. The contact angle follows from it by the Young–Dupré equation.", "method": "r²SCAN+rVV10 with PAW at 450 eV, in the DFT code. The learned potential PET-MAD searched for the face's reconstruction and the film's placing, and DFT relaxed the lowest that it found, with the ceramic's lower half held and the film's outer layers rigid. There is no dipole correction. Each material's crystal and surface energy, and an insulator's band edges, were calculated once beforehand, and aren't among this design's timed runs.", "check_against_measurements": {"summary": "The work of adhesion was compared with published wetting, mostly read at second hand (Harding 1970, Ogino 1973, Li 1992, Gladkikh 2015, and others). Nearly all is of liquid drops, whose works were divided by 0.78, the median ratio of the liquids' measured tensions to the calculated surface energies. On 46 pairs, changes were 0.73 J/m² off, against 0.84 for predicting none, but changes of substrate alone were no better than predicting none, and Fe, Co and Ni on silica came out about 1 J/m² too low. So the least change is supported only for a change of metal. A single contact angle, fitted to all pairs, does better, at 0.60. Pairs that reacted in the laboratory were left out, though some are allowed here, such as Ti on MgO. The angle was not scored, and the height and the barrier are unchecked. Three pairs that were found later, on Y₂O₃ and BaTiO₃, were missed by 0.4 to 0.6 J/m², and leave those figures nearly as they are. Only 16 of the listed crystals were compared, so the rest are unchecked, as are films of Sb, Bi and compounds.", "properties": {"work of adhesion": {"bar": "missed, with an error in a change of 0.73 J/m² where at most 0.45 was allowed, and 73% of signs right where 80% were needed", "least_change_taken_as_resolved": "0.8 J/m²"}}, "failed": {"a work of adhesion's change between two substrates": "an error in a change of 0.68 J/m², against a bar of 0.45 and 0.60 for predicting no change"}}, "warnings": ["There is no Hubbard U, and no spin unless the metal is a magnet, so electrons that pass to the oxide's cations are poorly described.", "The film is perfectly ordered, and none of its elements is let gather at a face. Its contact angle is only formal."], "work_of_adhesion_J_per_m2": 1.02, "work_to_part_J_per_m2": 1.02, "work_to_part_before_sides_relax_J_per_m2": 1.65, "work_to_part_by_PET_MAD_J_per_m2": 0.53, "given_back_as_sides_relax_J_per_m2": {"film": 0.12, "ceramic": 0.5}, "contact_angle_degrees": 114, "metal_surface_energy_J_per_m2": 1.71, "ceramic_surface_energy_mean_of_both_faces_J_per_m2": 1.43, "first_layer_above_highest_ceramic_atom_angstrom": 2.19, "first_layer_to_nearest_ceramic_atom": {"Pt–O": {"least_angstrom": 2.22, "mean_angstrom": 3.09, "film_atoms": 12, "film_atoms_near_the_least": 2, "near_means_within_angstrom": 0.35}, "Pt–Ta": {"least_angstrom": 2.63, "mean_angstrom": 3.45, "film_atoms": 12, "film_atoms_near_the_least": 3, "near_means_within_angstrom": 0.35}, "Sn–O": {"least_angstrom": 2.19, "mean_angstrom": 2.55, "film_atoms": 4, "film_atoms_near_the_least": 3, "near_means_within_angstrom": 0.35}, "Sn–Ta": {"least_angstrom": 3.24, "mean_angstrom": 3.45, "film_atoms": 4, "film_atoms_near_the_least": 4, "near_means_within_angstrom": 0.35}}, "in_the_top_angstrom_of_a_cell_of_the_bare_face": "2 O and 1 Ta", "area_angstrom2": 110.0, "film_principal_strains": [0.0243, -0.0358], "angle_as_laid_between_film_shortest_in_plane_bond_and_face_shortest_repeat_degrees": 0.0, "k_mesh": [5, 2, 1], "electron_barrier_with_HSE06_edges_eV": 2.22, "ceramic_HSE06_gap_on_its_mesh_eV": 4.79, "barrier_range_over_the_middle_atoms_eV": 0.89, "barrier_definition": "The bulk's HSE06 conduction edge, lined up on the electrostatic potential at the slab's middle atoms, less the slab's r²SCAN+rVV10 Fermi level. The range is the span of those atoms' line-ups. That span is between single sites of a thin, relaxed slab, and isn't the mean's error. In 173 test designs the innermost atoms alone moved the mean by at most about 0.25 eV.", "bulk_HSE06_and_r2SCAN_edges_seconds_on_16_CPUs": 100, "crystals": ["Ta₂O₅ is indexed in C2/c, with a = 12.782 Å, b = 4.846 Å, c = 5.512 Å, β = 104.2°, as DFT relaxed it. It started from the Crystallography Open Database's entry 1528678, of Nb2O5, which PET-MAD relaxed first.", "Pt₃Sn is indexed in Pm-3m, with a = 4.010 Å, as DFT relaxed it. It started from the Crystallography Open Database's entry 1523555, which PET-MAD relaxed first."], "structure_relaxed_by_PET_MAD": {"cell_angstrom": [[5.512, 0.0, 0.0], [0.807, 19.957, 0.0], [0.0, 0.0, 28.726]], "elements": ["O", "O", "O", "Ta", "Ta", "Ta", "O", "O", "O", "O", "O", "O", "O", "O", "O", "Ta", "Ta", "Ta", "O", "O", "O", "O", "O", "O", "Ta", "Ta", "Ta", "O", "O", "O", "O", "O", "O", "O", "O", "O", "Ta", "Ta", "Ta", "O", "O", "O", "O", "O", "O", "Ta", "Ta", "Ta", "O", "O", "O", "O", "O", "O", "O", "O", "O", "Ta", "Ta", "Ta", "O", "O", "O", "O", "O", "O", "Ta", "Ta", "Ta", "O", "O", "O", "O", "O", "O", "O", "O", "O", "Ta", "Ta", "Ta", "O", "O", "O", "Pt", "Pt", "Pt", "Pt", "Pt", "Pt", "Pt", "Pt", "Pt", "Pt", "Pt", "Pt", "Sn", "Sn", "Sn", "Sn", "Pt", "Pt", "Pt", "Pt", "Pt", "Pt", "Pt", "Pt", "Pt", "Pt", "Pt", "Pt", "Sn", "Sn", "Sn", "Sn", "Pt", "Pt", "Pt", "Pt", "Pt", "Pt", "Pt", "Pt", "Pt", "Pt", "Pt", "Pt", "Sn", "Sn", "Sn", "Sn", "Pt", "Pt", "Pt", "Pt", "Pt", "Pt", "Pt", "Pt", "Pt", "Pt", "Pt", "Pt", "Sn", "Sn", "Sn", "Sn"], "positions_angstrom": [[5.238, 4.627, 5.5], [3.67, 11.279, 5.5], [2.101, 17.931, 5.5], [0.214, 2.833, 6.097], [4.158, 9.485, 6.097], [2.589, 16.138, 6.097], [0.276, 0.993, 5.628], [4.22, 7.646, 5.628], [2.652, 14.298, 5.628], [2.724, 0.576, 6.55], [1.156, 7.229, 6.55], [5.099, 13.881, 6.55], [1.899, 3.075, 6.663], [5.842, 9.727, 6.663], [4.274, 16.38, 6.663], [5.02, 6.116, 6.748], [3.451, 12.768, 6.748], [1.883, 19.42, 6.748], [4.558, 2.713, 7.479], [2.99, 9.365, 7.479], [1.421, 16.017, 7.479], [3.505, 5.5, 7.644], [1.936, 12.152, 7.644], [5.88, 18.804, 7.644], [2.895, 1.831, 7.968], [1.326, 8.483, 7.968], [5.27, 15.136, 7.968], [0.696, 5.204, 8.106], [4.64, 11.856, 8.106], [3.071, 18.508, 8.106], [1.092, 0.964, 8.439], [5.036, 7.617, 8.439], [3.467, 14.269, 8.439], [3.882, 0.627, 9.082], [2.314, 7.279, 9.082], [0.745, 13.931, 9.082], [2.202, 5.169, 9.203], [0.634, 11.821, 9.203], [4.577, 18.474, 9.203], [2.566, 3.295, 9.241], [0.997, 9.947, 9.241], [4.941, 16.599, 9.241], [5.351, 2.991, 10.229], [3.749, 9.658, 10.268], [2.248, 16.275, 10.264], [0.148, 1.165, 10.196], [4.08, 7.793, 10.195], [2.542, 14.46, 10.208], [3.985, 5.64, 10.253], [2.418, 12.238, 10.368], [0.848, 18.915, 10.278], [1.252, 5.314, 10.919], [5.205, 12.004, 10.968], [3.644, 18.646, 10.933], [1.701, 1.156, 11.227], [5.659, 7.8, 11.159], [4.069, 14.375, 11.289], [4.894, 4.455, 11.472], [3.45, 11.081, 11.511], [1.805, 17.791, 11.497], [4.44, 0.834, 11.705], [2.879, 7.481, 11.708], [1.326, 14.161, 11.74], [3.31, 3.63, 12.142], [2.038, 10.18, 12.424], [5.795, 16.888, 12.24], [2.866, 0.221, 12.498], [1.271, 6.823, 12.429], [5.304, 13.545, 12.552], [0.47, 3.298, 12.86], [4.704, 9.986, 12.791], [2.914, 16.603, 12.862], [5.117, 5.778, 12.787], [3.64, 12.373, 13.096], [2.014, 19.102, 12.829], [2.101, 5.488, 13.654], [0.667, 12.127, 13.669], [4.516, 18.802, 13.637], [2.095, 3.58, 13.558], [0.699, 10.195, 13.737], [4.513, 16.894, 13.606], [2.746, 1.65, 13.869], [0.987, 8.1, 13.855], [5.082, 14.879, 13.934], [8.426, 19.596, 16.399], [5.739, 34.246, 16.082], [8.675, 29.655, 16.19], [6.104, 24.848, 16.291], [7.057, 22.196, 16.334], [5.041, 36.921, 16.259], [7.461, 32.103, 16.268], [4.422, 27.14, 16.378], [5.674, 19.607, 16.368], [8.586, 34.659, 16.414], [5.884, 29.797, 16.216], [8.89, 24.371, 16.158], [4.389, 21.919, 15.948], [7.8, 37.186, 16.116], [4.444, 32.034, 15.271], [7.218, 27.289, 15.894], [5.77, 21.216, 18.649], [9.205, 36.239, 18.64], [6.104, 31.212, 18.614], [8.618, 26.15, 18.572], [4.565, 23.721, 18.6], [7.002, 18.676, 18.633], [4.839, 33.677, 18.528], [7.357, 28.68, 18.531], [8.542, 21.299, 18.589], [6.468, 36.11, 18.519], [8.874, 31.217, 18.591], [5.883, 26.276, 18.642], [7.284, 23.768, 18.517], [4.273, 18.72, 18.571], [7.538, 33.625, 18.581], [4.59, 28.742, 18.553], [8.592, 22.858, 20.911], [6.441, 37.826, 20.911], [8.995, 32.836, 20.911], [6.038, 27.847, 20.911], [4.357, 20.364, 20.911], [7.718, 35.331, 20.911], [4.76, 30.342, 20.911], [7.315, 25.353, 20.911], [5.836, 22.858, 20.911], [9.197, 37.826, 20.911], [6.239, 32.836, 20.911], [8.794, 27.847, 20.911], [7.113, 20.364, 20.911], [4.962, 35.331, 20.911], [7.516, 30.342, 20.911], [4.559, 25.353, 20.911], [8.458, 19.532, 23.226], [6.306, 34.5, 23.226], [8.861, 29.51, 23.226], [5.903, 24.521, 23.226], [7.18, 22.026, 23.226], [5.029, 36.994, 23.226], [7.584, 32.005, 23.226], [4.626, 27.016, 23.226], [5.701, 19.532, 23.226], [9.062, 34.5, 23.226], [6.105, 29.51, 23.226], [8.659, 24.521, 23.226], [4.424, 22.026, 23.226], [7.785, 36.994, 23.226], [4.828, 32.005, 23.226], [7.382, 27.016, 23.226]]}, "structure_relaxed_by_DFT": {"cell_angstrom": [[5.512, 0.0, 0.0], [0.807, 19.957, 0.0], [0.0, 0.0, 28.726]], "elements": ["O", "O", "O", "Ta", "Ta", "Ta", "O", "O", "O", "O", "O", "O", "O", "O", "O", "Ta", "Ta", "Ta", "O", "O", "O", "O", "O", "O", "Ta", "Ta", "Ta", "O", "O", "O", "O", "O", "O", "O", "O", "O", "Ta", "Ta", "Ta", "O", "O", "O", "O", "O", "O", "Ta", "Ta", "Ta", "O", "O", "O", "O", "O", "O", "O", "O", "O", "Ta", "Ta", "Ta", "O", "O", "O", "O", "O", "O", "Ta", "Ta", "Ta", "O", "O", "O", "O", "O", "O", "O", "O", "O", "Ta", "Ta", "Ta", "O", "O", "O", "Pt", "Pt", "Pt", "Pt", "Pt", "Pt", "Pt", "Pt", "Pt", "Pt", "Pt", "Pt", "Sn", "Sn", "Sn", "Sn", "Pt", "Pt", "Pt", "Pt", "Pt", "Pt", "Pt", "Pt", "Pt", "Pt", "Pt", "Pt", "Sn", "Sn", "Sn", "Sn", "Pt", "Pt", "Pt", "Pt", "Pt", "Pt", "Pt", "Pt", "Pt", "Pt", "Pt", "Pt", "Sn", "Sn", "Sn", "Sn", "Pt", "Pt", "Pt", "Pt", "Pt", "Pt", "Pt", "Pt", "Pt", "Pt", "Pt", "Pt", "Sn", "Sn", "Sn", "Sn"], "positions_angstrom": [[5.238, 4.627, 5.5], [3.67, 11.279, 5.5], [2.101, 17.931, 5.5], [0.214, 2.833, 6.097], [4.158, 9.485, 6.097], [2.589, 16.138, 6.097], [0.276, 0.993, 5.628], [4.22, 7.646, 5.628], [2.652, 14.298, 5.628], [2.724, 0.576, 6.55], [1.156, 7.229, 6.55], [5.099, 13.881, 6.55], [1.899, 3.075, 6.663], [5.842, 9.727, 6.663], [4.274, 16.38, 6.663], [5.02, 6.116, 6.748], [3.451, 12.768, 6.748], [1.883, 19.42, 6.748], [4.558, 2.713, 7.479], [2.99, 9.365, 7.479], [1.421, 16.017, 7.479], [3.505, 5.5, 7.644], [1.936, 12.152, 7.644], [5.88, 18.804, 7.644], [2.895, 1.831, 7.968], [1.326, 8.483, 7.968], [5.27, 15.136, 7.968], [0.696, 5.204, 8.106], [4.64, 11.856, 8.106], [3.071, 18.508, 8.106], [1.092, 0.964, 8.439], [5.036, 7.617, 8.439], [3.467, 14.269, 8.439], [3.882, 0.627, 9.082], [2.314, 7.279, 9.082], [0.745, 13.931, 9.082], [2.202, 5.169, 9.203], [0.634, 11.821, 9.203], [4.577, 18.474, 9.203], [2.566, 3.295, 9.241], [0.997, 9.947, 9.241], [4.941, 16.599, 9.241], [5.353, 3.004, 10.205], [3.737, 9.672, 10.227], [2.255, 16.272, 10.251], [0.132, 1.175, 10.187], [4.062, 7.8, 10.183], [2.534, 14.454, 10.206], [3.976, 5.647, 10.248], [2.418, 12.241, 10.344], [0.849, 18.92, 10.27], [1.24, 5.326, 10.898], [5.209, 12.004, 10.963], [3.643, 18.651, 10.919], [1.688, 1.15, 11.215], [5.647, 7.807, 11.133], [4.061, 14.358, 11.292], [4.871, 4.448, 11.475], [3.443, 11.074, 11.489], [1.814, 17.799, 11.487], [4.429, 0.853, 11.686], [2.867, 7.512, 11.691], [1.322, 14.145, 11.736], [3.306, 3.623, 12.134], [2.017, 10.193, 12.387], [5.82, 16.88, 12.21], [2.86, 0.244, 12.494], [1.264, 6.818, 12.39], [5.3, 13.53, 12.55], [0.439, 3.305, 12.849], [4.668, 9.955, 12.73], [2.912, 16.616, 12.856], [5.092, 5.788, 12.771], [3.632, 12.364, 13.093], [2.009, 19.107, 12.828], [2.087, 5.498, 13.587], [0.624, 12.087, 13.7], [4.524, 18.821, 13.594], [2.062, 3.598, 13.549], [0.659, 10.127, 13.684], [4.521, 16.912, 13.567], [2.755, 1.672, 13.842], [0.96, 8.082, 13.822], [5.094, 14.898, 13.889], [8.44, 19.575, 16.311], [5.772, 34.29, 16.035], [8.666, 29.622, 16.104], [6.074, 24.779, 16.174], [7.034, 22.132, 16.19], [5.051, 36.936, 16.185], [7.434, 32.082, 16.145], [4.453, 27.139, 16.249], [5.678, 19.579, 16.235], [8.62, 34.619, 16.291], [5.845, 29.803, 16.124], [8.84, 24.361, 16.116], [4.376, 21.93, 15.919], [7.81, 37.138, 16.073], [4.442, 32.046, 15.264], [7.227, 27.239, 15.875], [5.784, 21.197, 18.527], [9.186, 36.214, 18.529], [6.118, 31.194, 18.515], [8.603, 26.141, 18.446], [4.566, 23.731, 18.525], [6.982, 18.665, 18.522], [4.832, 33.652, 18.424], [7.34, 28.667, 18.433], [8.556, 21.296, 18.477], [6.438, 36.064, 18.441], [8.886, 31.182, 18.474], [5.875, 26.237, 18.517], [7.27, 23.728, 18.4], [4.267, 18.71, 18.5], [7.56, 33.592, 18.469], [4.586, 28.689, 18.474], [8.591, 22.858, 20.806], [6.44, 37.825, 20.806], [8.994, 32.836, 20.806], [6.036, 27.847, 20.806], [4.356, 20.363, 20.806], [7.717, 35.331, 20.806], [4.759, 30.341, 20.806], [7.314, 25.352, 20.806], [5.835, 22.858, 20.806], [9.196, 37.825, 20.806], [6.238, 32.836, 20.806], [8.792, 27.847, 20.806], [7.112, 20.363, 20.806], [4.961, 35.331, 20.806], [7.515, 30.341, 20.806], [4.558, 25.352, 20.806], [8.456, 19.532, 23.121], [6.305, 34.499, 23.121], [8.86, 29.51, 23.121], [5.902, 24.521, 23.121], [7.179, 22.026, 23.121], [5.028, 36.994, 23.121], [7.582, 32.004, 23.121], [4.625, 27.015, 23.121], [5.7, 19.532, 23.121], [9.061, 34.499, 23.121], [6.104, 29.51, 23.121], [8.658, 24.521, 23.121], [4.423, 22.026, 23.121], [7.784, 36.994, 23.121], [4.826, 32.004, 23.121], [7.381, 27.015, 23.121]]}, "run_times": ["search of a film's placings with PET-MAD (148 atoms): 153 s on 16 vCPUs (AMD EPYC).", "r²SCAN+rVV10 relaxation of a slab, 5 runs (64 to 148 atoms): 85 to 923 s each on 16 vCPUs (AMD EPYC).", "r²SCAN+rVV10 levels of a slab (148 atoms): 149 s on 16 vCPUs (AMD EPYC)."]}